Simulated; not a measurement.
{"formula": "LaYZn2Ga2", "space_group": "P-3m1", "property": "optical response and colour of a metal", "method": {"name": "r²SCAN", "program": "dft", "known_error": "In our tests on 21 metals, its reflectance near 633 nm missed the measured one by 4 percentage points in the median, but by 19 to 28 in copper, TiN and AuAl₂, and in an earlier test by 38 in VN."}, "notes": ["The spectrum is that of independent particles, without local fields or spin–orbit coupling. The free electrons' damping isn't calculated, but taken as 0.1 eV. The transitions between bands are smeared by 0.1 eV, and their lifetimes, which would smooth peaks and dips, are left out.", "A reflectance is a flat surface's at normal incidence, and the colour is that of its mirror reflection in daylight. They and ε are means over polarisations. The film is free-standing and has that mean ε, and the sunlight is AM1.5G. The sphere is far smaller than the wavelength, and a value for a range is a mean over photon energy. The dip is the lowest clear local minimum from 390 to 750 nm, and its place is only rough.", "r²SCAN misplaces the f levels of La, so the transitions from or to them are unreliable.", "The lowest plasmon is taken as the first energy at which ε₁ rises through zero with an ε₂ under 2, or under 5 if that zero is sharp. The strongest peak of energy loss can lie far higher. Over 8 eV ε₁ often grazes zero, so the plasmon can be many eV wide, and another zero could have counted. Its energy hasn't been tested against measurement."], "values": {"unscreened_plasma_energy_of_free_electrons_eV": 3.5, "least_unscreened_plasma_energy_over_polarisations_eV": 2.38, "polarisation_of_plasmon_and_onset": "across c", "lowest_plasmon_eV": 13.12, "interband_onset_eV": null, "reflectance_percent": {"450 nm": 41, "550 nm": 48, "633 nm": 50, "650 nm": 51}, "permittivity_at_633_nm": {"ε1": -0.69, "ε2": 15}, "dip_in_reflectance": {"wavelength_nm": 440, "reflectance_percent": 41}, "interband_ε2": {"0.5 eV": 45, "0.75 eV": 28, "1 eV": 24, "1.25 eV": 29, "1.5 eV": 26, "2 eV": 15, "3 eV": 12, "5 eV": 9.3}, "plasmonic_quality_−ε1/ε2_at_633_nm": 0.05, "colour_CIELAB": {"L*": 75, "a*": 0, "b*": 7, "C*": 7}, "sunlight_absorbed_by_an_opaque_piece_percent": 46, "daylight_through_a_10_nm_film_percent": 32, "width_of_hyperbolic_range_eV": 0.0, "absorption_of_a_small_sphere_in_water_um2_per_um3": {"400 to 700 nm": 18, "700 to 1350 nm": 6.0}, "mean_interband_ε2_from_800_to_2500_nm": 29}, "structure": {"cell": {"a": 4.41, "c": 7.716}, "sites": [["La", "1a", 0, 0, 0], ["Y", "1b", 0, 0, 0.5], ["Zn", "2d", "1/3", "2/3", 0.2835], ["Ga", "2d", "1/3", "2/3", 0.7287]], "relaxed_in": "r²SCAN", "starting_structure": "a calculated one from the Alexandria database"}, "ground_state": {"method": "r²SCAN", "program": "dft", "energy_above_hull_meV_per_atom": 7, "magnetic_order": "none"}, "notes_on_the_results": {"notes": ["The free electrons' plasma energy is 3.50 eV (3.9 across c and 2.4 along c). The plasmon is given for light polarised across c, where the crystal conducts best. That polarisation's ε₁ first rises through zero at 0.92 eV, but with an ε₂ of 21 that is too damped to count as a plasmon. The lowest zero that is sharp, or has little loss, is the plasmon at 13.12 eV.", "Up to 8 eV, the mean ε₂ of the transitions between bands has a local peak of 29 at 1.2 eV. For light polarised across c, the ε₂ of the transitions between bands is already over 1 at 0.3 eV, the lowest energy that is looked at, so no onset is given. A clear window, in which it stays under 1 just above the plasmon, is looked for only where the plasmon lies under 5 eV.", "At 633 nm, by axis, ε is 1.5 + 15i across c and −5.0 + 17i along c. Depending on the polarisation, it reflects 47% across c and 57% along c, a contrast of 10 points.", "The absorption of a small sphere of it in water has no strong, clear peak between 0.5 and 5 eV, but rises to 61 μm² per μm³ by 5 eV. The sphere's plasmon needs ε₁ near −3.5 and a small ε₂.", "From 1.80 eV to 2.84 eV, ε₁ is negative for one polarisation and positive for another, and that is the widest of several such stretches. But to count as hyperbolic it has to be larger in size than ε₂ in both, and no such range is 0.05 eV wide. Within that stretch it comes nearest at 2.62 eV, where ε is 2.6 + 11i across c and −2.6 + 11i along c."]}, "run_times": {"this_property": ["r²SCAN single point with independent-particle optics (6 atoms, 576 k-points, 92 bands, k·p interpolation between the k-points): 58 s on 4 vCPUs (AMD EPYC)."]}}